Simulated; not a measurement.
{"formula": "MnSnO3", "space_group": "R-3", "property": "infrared spectrum", "method": {"name": "r²SCAN+U (U = 1.7 eV on Mn), from the harmonic vibrations at Γ and the Born charges, with those charges from Berry phases, and with the electronic permittivity in HSE06", "program": "dft", "known_error": "In our tests of r²SCAN on 200 measured infrared and Raman lines of 41 crystals, half of the frequencies were within 1.6% and nine in ten within 7%, soft ones worst, but no intensity was compared with a measurement; none of those tests was on a magnet."}, "notes": ["By symmetry, the optical modes are 5Ag + 5Eg, seen in Raman spectra alone; and 4Au + 4Eu, seen in infrared spectra alone.", "The lines are at their harmonic, transverse frequencies. Stability away from Γ wasn't calculated. Intensities are areas, averaged over directions and for a mole of the formula as it's written. A relative one has the largest as 100, and is null where symmetry forbids the line. Brackets give the direction of the field that is absorbed. Only the main shares of the kinetic energy are given. A line with no motion named may still stretch bonds.", "The values leave out spin–orbit coupling.", "The remaining notes are on the crystal's structure and ground state.", "In our tests on oxides of divalent Mn or Ni, the gap in r²SCAN with a U was mostly too narrow, by up to 1.8 eV.", "r²SCAN+U can choose the wrong magnetic order, or give one to a crystal that really has none."], "caution": "Some of these results are doubtful; see the notes after them.", "values": {"infrared_active_lines": 8, "strongest_line_cm-1": 442, "its_intensity_km_per_mol": 1023, "total_intensity_km_per_mol": 3307, "highest_polar_longitudinal_frequency_cm-1": 648, "lines": [{"frequency_cm-1": 139, "symmetry": "Ag", "relative_intensity": null, "raman_active": true, "kinetic_energy": "Sn 58%, Mn 40%"}, {"frequency_cm-1": 184, "symmetry": "Eu (⊥ c)", "relative_intensity": 6, "raman_active": false, "kinetic_energy": "Mn 70%, Sn 26%"}, {"frequency_cm-1": 185, "symmetry": "Eg", "relative_intensity": null, "raman_active": true, "kinetic_energy": "Mn 84%"}, {"frequency_cm-1": 186, "symmetry": "Ag", "relative_intensity": null, "raman_active": true, "kinetic_energy": "Mn 60%, Sn 38%"}, {"frequency_cm-1": 200, "symmetry": "Au (∥ c)", "relative_intensity": 32, "raman_active": false, "kinetic_energy": "Mn 65%, O 29%", "motion": "stretches Mn–O"}, {"frequency_cm-1": 236, "symmetry": "Eg", "relative_intensity": null, "raman_active": true, "kinetic_energy": "O 60%, Sn 40%"}, {"frequency_cm-1": 284, "symmetry": "Eg", "relative_intensity": null, "raman_active": true, "kinetic_energy": "Sn 48%, O 38%"}, {"frequency_cm-1": 302, "symmetry": "Eu (⊥ c)", "relative_intensity": 77, "raman_active": false, "kinetic_energy": "O 89%"}, {"frequency_cm-1": 334, "symmetry": "Au (∥ c)", "relative_intensity": 12, "raman_active": false, "kinetic_energy": "O 62%, Sn 28%"}, {"frequency_cm-1": 354, "symmetry": "Ag", "relative_intensity": null, "raman_active": true, "kinetic_energy": "O 100%", "motion": "stretches Mn–O"}, {"frequency_cm-1": 418, "symmetry": "Eg", "relative_intensity": null, "raman_active": true, "kinetic_energy": "O 98%", "motion": "stretches Sn–O"}, {"frequency_cm-1": 442, "symmetry": "Eu (⊥ c)", "relative_intensity": 100, "raman_active": false, "kinetic_energy": "O 92%", "motion": "stretches Sn–O and Mn–O"}, {"frequency_cm-1": 471, "symmetry": "Au (∥ c)", "relative_intensity": 52, "raman_active": false, "kinetic_energy": "O 87%", "motion": "stretches Sn–O and Mn–O"}, {"frequency_cm-1": 507, "symmetry": "Eu (⊥ c)", "relative_intensity": 43, "raman_active": false, "kinetic_energy": "O 94%", "motion": "stretches Sn–O"}, {"frequency_cm-1": 534, "symmetry": "Ag", "relative_intensity": null, "raman_active": true, "kinetic_energy": "O 97%", "motion": "stretches Sn–O"}, {"frequency_cm-1": 591, "symmetry": "Au (∥ c)", "relative_intensity": 2, "raman_active": false, "kinetic_energy": "O 100%", "motion": "stretches Sn–O"}, {"frequency_cm-1": 598, "symmetry": "Eg", "relative_intensity": null, "raman_active": true, "kinetic_energy": "O 96%", "motion": "stretches Sn–O and Mn–O"}, {"frequency_cm-1": 616, "symmetry": "Ag", "relative_intensity": null, "raman_active": true, "kinetic_energy": "O 100%", "motion": "stretches Sn–O and Mn–O"}]}, "structure": {"cell": {"a": 5.371, "c": 14.531}, "sites": [["Mn", "6c", 0, 0, 0.1375], ["Sn", "6c", 0, 0, 0.3485], ["O", "18f", 0.0172, 0.3091, 0.2541]], "relaxed_in": "r²SCAN+U (U = 1.7 eV on Mn)", "starting_structure": "a measured one from the Crystallography Open Database"}, "ground_state": {"method": "r²SCAN+U", "program": "dft", "energy_above_hull_meV_per_atom": 1, "magnetic_order": "antiferromagnetic"}, "notes_on_the_results": {"notes": ["The field's k-mesh was a little too coarse. So HSE06's response is corrected by half of the change that PBEsol+U shows from that mesh to a converged one, since HSE06's electronic permittivity changed by about that share in our tests. Uncorrected, the mean electronic permittivity is 3.97. In our tests HSE06's electronic permittivity was 5% below the measured one in MnO, and 7 to 25% below PBEsol+U's in four oxides.", "The Born charges, as means over directions and each element's atoms, are 2.49 for Mn, 3.92 for Sn and −2.14 for O."]}, "run_times": {"this_property": ["r²SCAN+U finite-difference Γ-point phonons with their ground state (10 atoms, 5×5×5 k-mesh, spin-polarised): 3.7 min on 16 vCPUs (AMD EPYC).", "r²SCAN+U single point with Berry-phase polarisation (10 atoms, 6×6×6 k-mesh, spin-polarised): 50 s on 4 vCPUs (AMD EPYC).", "r²SCAN+U single point with Berry-phase polarisation, 10 runs (10 atoms, 6×6×6 k-mesh, spin-polarised): 29 to 49 s each on 16 vCPUs (AMD EPYC), summing to 6.7 min.", "HSE06 single point (10 atoms, 50 k-points, spin-polarised): 45 s on 16 vCPUs (AMD EPYC).", "HSE06 DFPT permittivity and Born charges with their ground state (10 atoms, 50 k-points, spin-polarised): 9.6 min on 16 vCPUs (AMD EPYC).", "PBEsol+U single point, 2 runs (10 atoms, spin-polarised): 10 s (98 k-points) and 26 s (7×7×7 k-mesh) on 4 vCPUs (AMD EPYC).", "PBEsol+U single point with band energies (10 atoms, 7×7×7 k-mesh, bands at 91 k-points, spin-polarised): 13 s on 16 vCPUs (AMD EPYC).", "PBEsol+U single point with band energies (10 atoms, 7×7×7 k-mesh, bands at 10 k-points, spin-polarised): 27 s on 4 vCPUs (AMD EPYC).", "PBEsol+U DFPT permittivity and Born charges with their ground state, 2 runs (10 atoms, spin-polarised): 33 s (50 k-points) and 2.8 min (6×6×6 k-mesh, 6×6×6 k-mesh for the field's response in a reduced basis) on 16 vCPUs (AMD EPYC).", "Together these used 6.6 vCPU-hours."]}}